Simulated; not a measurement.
{"formula": "Hf3NiGa2Al3", "space_group": "P-62m", "property": "optical response and colour of a metal", "method": {"name": "r²SCAN", "program": "dft", "known_error": "In our tests on 21 metals, its reflectance near 633 nm missed the measured one by 4 percentage points in the median, but by 19 to 28 in copper, TiN and AuAl₂, and in an earlier test by 38 in VN."}, "notes": ["The spectrum is that of independent particles, without local fields or spin–orbit coupling. The free electrons' damping isn't calculated, but taken as 0.1 eV. The transitions between bands are smeared by 0.1 eV, and their lifetimes, which would smooth peaks and dips, are left out.", "A reflectance is a flat surface's at normal incidence, and the colour is that of its mirror reflection in daylight. They and ε are means over polarisations. The film is free-standing and has that mean ε, and the sunlight is AM1.5G. The sphere is far smaller than the wavelength, and a value for a range is a mean over photon energy.", "The lowest plasmon is taken as the first energy at which ε₁ rises through zero with an ε₂ under 2, or under 5 if that zero is sharp. The strongest peak of energy loss can lie far higher. Over 8 eV ε₁ often grazes zero, so the plasmon can be many eV wide, and another zero could have counted. Its energy hasn't been tested against measurement."], "values": {"unscreened_plasma_energy_of_free_electrons_eV": 3.39, "least_unscreened_plasma_energy_over_polarisations_eV": 2.77, "polarisation_of_plasmon_and_onset": "across c", "lowest_plasmon_eV": 16.23, "interband_onset_eV": null, "reflectance_percent": {"450 nm": 54, "550 nm": 54, "633 nm": 52, "650 nm": 52}, "permittivity_at_633_nm": {"ε1": 9.5, "ε2": 24}, "interband_ε2": {"0.5 eV": 41, "0.75 eV": 19, "1 eV": 25, "1.25 eV": 24, "1.5 eV": 22, "2 eV": 24, "3 eV": 16, "5 eV": 11}, "colour_CIELAB": {"L*": 78, "a*": -1, "b*": 0, "C*": 1}, "sunlight_absorbed_by_an_opaque_piece_percent": 46, "daylight_through_a_10_nm_film_percent": 18, "width_of_hyperbolic_range_eV": 0.0, "absorption_of_a_small_sphere_in_water_um2_per_um3": {"400 to 700 nm": 11, "700 to 1350 nm": 4.6}, "mean_interband_ε2_from_800_to_2500_nm": 24}, "structure": {"cell": {"a": 6.604, "c": 3.925}, "sites": [["Hf", "3f", 0.4026, 0, 0], ["Ni", "1a", 0, 0, 0], ["Ga", "2d", "1/3", "2/3", 0.5], ["Al", "3g", 0.7625, 0, 0.5]], "relaxed_in": "r²SCAN", "starting_structure": "a guess, made by putting other elements into another crystal's structure, and relaxing or resizing it with learned potentials"}, "ground_state": {"method": "r²SCAN", "program": "dft", "energy_above_hull_meV_per_atom": 8, "magnetic_order": "none"}, "notes_on_the_results": {"notes": ["The DFT code found the electrons' ground state again for the spectrum, with its own PAW datasets, at the structure that an earlier build had relaxed. The spectrum's ε₁ includes, at each photon energy, the part from the empty bands above those that are summed, and from the atoms' cores where their datasets allow that.", "The free electrons' plasma energy is 3.39 eV (3.7 across c and 2.8 along c). The plasmon is given for light polarised across c, where the crystal conducts best. That polarisation's ε₁ first rises through zero at 0.81 eV, but with an ε₂ of 19 that is too damped to count as a plasmon. The lowest zero that is sharp, or has little loss, is the plasmon at 16.23 eV.", "For light polarised across c, the ε₂ of the transitions between bands is already over 1 at 0.3 eV, the lowest energy that is looked at, so no onset is given. A clear window, in which it stays under 1 just above the plasmon, is looked for only where the plasmon lies under 5 eV.", "The absorption of a small sphere of it in water has no strong, clear peak between 0.5 and 5 eV, but rises to 48 μm² per μm³ by 5 eV. The sphere's plasmon needs ε₁ near −3.5 and a small ε₂.", "From 3.69 eV to 4.63 eV, ε₁ is negative for one polarisation and positive for another, and that is the widest of several such stretches. But to count as hyperbolic it has to be larger in size than ε₂ in both, and no such range is 0.05 eV wide. Within that stretch it comes nearest at 4.17 eV, where ε is −1.7 + 12i across c and 1.9 + 12i along c.", "ε₁ only grazes zero at the plasmon of 16.23 eV, so a small change in ε₁ would remove that crossing. At energies just above the plasmon it stays under 0.03, and it turns negative again at 16.42 eV. Its widest positive stretch after that is from 16.98 eV to the spectrum's end, at 24.00 eV."]}, "run_times": {"this_property": ["r²SCAN single point with independent-particle optics (9 atoms, 539 k-points, 66 empty bands, k·p interpolation between the k-points): 24 s on 16 vCPUs (Intel Xeon)."]}}